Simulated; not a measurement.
{"formula": "Mg6Ag5Bi", "space_group": "Immm", "property": "plasma frequency and Fermi velocity", "method": {"name": "r²SCAN", "program": "The DFT code and BoltzTraP2 26.3.1", "known_error": "In our tests on 28 metals, its plasma frequencies missed the measured ones by 13% in the median and were mostly too high, most of all in the magnets Fe and FeSn, at 1.7 and 2.6 times the measured."}, "notes": ["BoltzTraP2 interpolated the bands from 2800 irreducible k-points. The sums over the Fermi surface are at 300 K, without spin–orbit coupling. The plasma frequency is Drude's, unscreened. All electrons are taken to have one mean free path λ, which isn't calculated. Correlations that make electrons heavier are left out."], "values": {"plasma_frequency_eV": 5.49, "rms_fermi_velocity_1e5_m_per_s": 8.9, "resistivity_times_mean_free_path_1e-16_ohm_m2": 15.2, "lowest_plasma_frequency_eV": 5.03, "highest_plasma_frequency_eV": 6.21, "resistivity_times_mean_free_path_along_best_axis_1e-16_ohm_m2": 12.1, "resistivity_times_mean_free_path_along_worst_axis_1e-16_ohm_m2": 17.5}, "structure": {"cell": {"a": 4.725, "b": 6.904, "c": 14.258}, "sites": [["Mg", "4g", 0, 0.2249, 0], ["Mg", "8l", 0, 0.261, 0.3259], ["Ag", "2b", 0, 0.5, 0.5], ["Ag", "4i", 0, 0, 0.1671], ["Ag", "4j", 0.5, 0, 0.3334], ["Bi", "2c", 0.5, 0.5, 0]], "relaxed_in": "r²SCAN", "starting_structure": "a calculated one from the Alexandria database"}, "ground_state": {"method": "r²SCAN", "program": "dft", "energy_above_hull_meV_per_atom": 67, "magnetic_order": "none"}, "notes_on_the_results": {"notes": ["The plasma frequency is 6.21 eV along a, 5.16 along c and 5.03 along b, with a root mean square of 5.49. On their own k-mesh, these sums have 0.28 states per eV and atom at the Fermi level.", "The resistivity times λ is 12.1 × 10⁻¹⁶ Ω m² along a, 17.3 along b and 17.5 along c, with a harmonic mean of 15.2."]}, "run_times": {"this_property": ["r²SCAN single point with band energies, 12 runs (12 atoms, 192 k-points): from 9 s (bands at 65 k-points) to 38 s (bands at 933 k-points) on 16 vCPUs (AMD EPYC), summing to 4.8 min.", "BoltzTraP2, band interpolation and Boltzmann transport, 5 runs (12 atoms, 6 bands): from 12 s (159 irreducible k-points) to 46 s (2,800 irreducible k-points) on 4 vCPUs (Intel Xeon), summing to 1.9 min.", "Together these used 85 vCPU-minutes."]}}